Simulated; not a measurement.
{"formula": "AuPF6", "space_group": "Fm-3m", "property": "band gap under pressure", "method": {"name": "r²SCAN, from cells of slightly less and more volume with the shape and atoms relaxed, at 0 K", "program": "dft", "known_error": "In our tests of r²SCAN on nine mostly stiff crystals without moments, the gap's dE/d ln V was on average 1.0 eV from the measured one and its dE/dP 7 meV per GPa, though a soft crystal's error per GPa can be many times that."}, "notes": ["The slopes leave out spin–orbit coupling, which can change them.", "The remaining notes are on the crystal's structure and ground state.", "In our tests on compounds of Rh, Ir, Pd, Pt or Au with oxygen or a halogen, the gap in r²SCAN was typically 30 to 50% narrower than HSE06's, which may itself be too wide.", "With spin–orbit coupling a gap in r²SCAN is usually too narrow, so it needn't be nearer the real one than the gap without."], "caution": "Some of these results are doubtful; see the notes after them.", "values": {"gap_slope_with_pressure_meV_per_GPa": -42.1, "gap_slope_with_log_volume_eV": 1.32, "least_direct_gap_slope_with_log_volume_eV": 1.31, "hydrostatic_bulk_modulus_GPa": 31.3}, "structure": {"cell": {"a": 8.264}, "sites": [["Au", "4a", 0, 0, 0], ["P", "4b", 0.5, 0.5, 0.5], ["F", "24e", 0.3042, 0, 0]], "relaxed_in": "r²SCAN", "starting_structure": "a calculated one from the Alexandria database"}, "ground_state": {"method": "r²SCAN", "program": "dft", "energy_above_hull_meV_per_atom": 159, "band_gap_eV": 1.88, "band_gap_with_spin_orbit_eV": 1.46, "magnetic_order": "none"}, "notes_on_the_results": {"notes": ["With 2% less and more volume (steps of 0.02 in ln V), and the shape and atoms relaxed, the pressure changes by +0.68 and −0.57 GPa, which is a bulk modulus of 31.3 GPa.", "The r²SCAN gap changes by −26 meV when squeezed and by +27 meV when stretched, so dE/d ln V is 1.32 eV and dE/dP is −42.1 meV per GPa.", "The gap stays direct, so the least direct gap has nearly the same slope.", "In this method a strain lowers the structure's energy, so it is mechanically unstable, and these results are for it with its symmetry kept."]}, "run_times": {"this_property": ["r²SCAN relaxation in a fixed cell, 3 runs (8 atoms, 7×7×7 k-mesh): from 14 s (1 step) to 21 s (3 steps) on 4 vCPUs (Intel Xeon), summing to 55 s.", "r²SCAN single point with band energies, 3 runs (8 atoms, 4×4×4 k-mesh, bands at 23 k-points): 11 s each on 4 vCPUs (Intel Xeon), summing to 33 s.", "Together these used 5.9 vCPU-minutes."]}}